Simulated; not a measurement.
{"formula": "C10H18O10Sr", "space_group": "P-1", "property": "effective masses", "method": {"name": "r²SCAN+rVV10 without spin–orbit coupling or phonons, as the bare bands' conductivity masses, averaged over each edge's carriers at 300 K", "program": "The DFT code and BoltzTraP2 26.3.1"}, "notes": ["A carrier's mass is the harmonic mean over directions.", "The distance to the next band is the least at one k-point, among the states within 0.1 eV of the edge.", "A density-of-states mass gives the effective density of states at 300 K, and can lie under the conductivity mass where a band isn't parabolic.", "Values are capped at 50 mₑ. A heavier mass is only rough, and the interpolation's noise can make it far too light.", "Coordinates of k are in the reciprocal axes of the conventional cell.", "The remaining notes are on the crystal's structure and ground state.", "The gap in r²SCAN+rVV10 is typically 20 to 30% too narrow, by our tests."], "caution": "Some of these results are doubtful; see the notes after them.", "values": {"electron_mass_mₑ": 16, "electron_masses_by_direction_mₑ": {"at 2° from a": 6.1, "at 3° from the normal to the ac plane": "over 50", "at 10° from c": "over 50"}, "electron_mass_within_layers_mₑ": 11, "electron_density_of_states_mass_mₑ": 10, "effective_density_of_conduction_states_at_300_K_per_cm3": 7.9e+20, "conduction_bottom_at": "zone-boundary point k = (0.5, 0, −0.5)", "distance_to_the_next_conduction_band_eV": 0.0, "hole_mass_mₑ": 8.1, "hole_masses_by_direction_mₑ": {"along a": 2.7, "at 9° from [01−1]": "over 50", "at 20° from [011]": "over 50"}, "hole_mass_within_layers_mₑ": 5.4, "hole_density_of_states_mass_mₑ": 8.4, "effective_density_of_valence_states_at_300_K_per_cm3": 6.1e+20, "valence_top_at": "zone-boundary point k = (0, 0, 0.5)", "distance_to_the_next_valence_band_eV": 0.12}, "structure": {"cell": {"a": 6.958, "b": 10.051, "c": 11.041, "alpha": 111.58, "beta": 98.74, "gamma": 96.46}, "sites": [["Sr", "2i", 0.231, 0.0242, 0.4008], ["H", "2i", -0.0149, 0.0775, 0.8971], ["H", "2i", 0.0576, 0.5314, 0.4065], ["H", "2i", 0.0777, 0.5124, 0.8424], ["H", "2i", 0.1085, 0.4982, 0.0682], ["H", "2i", 0.1634, 0.3452, 0.1986], ["H", "2i", 0.1237, 0.869, 0.7763], ["H", "2i", 0.186, 0.0375, 0.1052], ["H", "2i", 0.1712, 0.7068, 0.6653], ["H", "2i", 0.2384, 0.2923, 0.8918], ["H", "2i", 0.2389, 0.2395, 0.695], ["H", "2i", 0.303, 0.6221, 0.4495], ["H", "2i", 0.3263, 0.3815, 0.6109], ["H", "2i", 0.3632, 0.4855, 0.2321], ["H", "2i", 0.3201, 0.8024, 0.9735], ["H", "2i", 0.3617, 0.6454, 0.8497], ["H", "2i", 0.4629, 0.2001, 0.2494], ["H", "2i", 0.4878, 0.9566, 0.8697], ["H", "2i", 0.471, 0.2478, 0.6904], ["C", "2i", 0.0784, 0.53, 0.1684], ["C", "2i", 0.1119, 0.6944, 0.2285], ["C", "2i", 0.2075, 0.5162, 0.3912], ["C", "2i", 0.2112, 0.4632, 0.2438], ["C", "2i", 0.2612, 0.4092, 0.4502], ["C", "2i", 0.234, 0.8227, 0.7206], ["C", "2i", 0.2473, 0.8875, 0.6167], ["C", "2i", 0.3821, 0.2224, 0.0103], ["C", "2i", 0.4194, 0.7619, 0.9051], ["C", "2i", 0.4306, 0.8409, 0.8115], ["O", "2i", 0.0364, 0.2417, 0.7754], ["O", "2i", 0.0876, 0.8995, 0.5527], ["O", "2i", 0.1473, -0.0245, 0.1507], ["O", "2i", 0.2372, 0.133, -0.0018], ["O", "2i", 0.2577, 0.2811, 0.3839], ["O", "2i", 0.2844, 0.7642, 0.2805], ["O", "2i", 0.3071, 0.4654, 0.5822], ["O", "2i", 0.3379, 0.2441, 0.6418], ["O", "2i", 0.3745, 0.3127, 0.9488], ["O", "2i", 0.4125, 0.925, 0.5943]], "relaxed_in": "r²SCAN+rVV10", "starting_structure": "a measured one from the Crystallography Open Database"}, "ground_state": {"method": "r²SCAN+rVV10", "program": "dft", "energy_above_hull_meV_per_atom": 88, "magnetic_order": "none"}, "notes_on_the_results": {"notes": ["Electrons, whose edge lies at the zone-boundary point k = (0.5, 0, −0.5): 6.08 mₑ at 2° from a, 73 at 3° from the normal to the ac plane and 170 at 10° from c, with a harmonic mean of 16.3. Within the layers the mass runs from 6.08 mₑ at 2° from a to 82 at 4° from b, with a harmonic mean of 11.3, or 10.8 with the heavier counted as 50. Their density-of-states mass, with all bands and valleys, is 9.95 mₑ. At the edge's own wavevector, the next band lies 0.09 eV higher. Among the states within 0.1 eV of the edge, that vertical distance falls to zero.", "Holes, whose edge lies at the zone-boundary point k = (0, 0, 0.5): 2.70 mₑ along a, 700 at 9° from [01−1] and 1700 at 20° from [011], with a harmonic mean of 8.07. Within the layers the mass runs from 2.70 mₑ along a to 980 at 7° from b, with a harmonic mean of 5.39, or 5.13 with the heavier counted as 50. Their density-of-states mass, with all bands and valleys, is 8.43 mₑ. At the edge's own wavevector, the next band lies 0.27 eV lower. Among the states within 0.1 eV of the edge, that vertical distance falls to about 0.12 eV.", "The remaining notes are on the crystal's structure and ground state.", "The crystal's relaxation moved far from the starting structure.", "Its volume ends 10% smaller than in the measured structure from which it began. The calculation leaves out thermal and zero-point expansion."], "on_the_method": {"known_error": "We have no test on bands as narrow as its electrons' and holes', whose masses depend strongly on the functional, and whose real carriers often hop as small polarons."}}, "run_times": {"this_property": ["r²SCAN+rVV10 single point with band energies, 4 runs (78 atoms, 18 k-points): from 27 s (bands at 50 k-points) to 76 s (bands at 320 k-points) on 16 vCPUs (AMD EPYC), summing to 3.9 min.", "BoltzTraP2, band interpolation and Boltzmann transport (78 atoms, 10 bands, 274 irreducible k-points): 4 s on 4 vCPUs (AMD EPYC).", "Together these used 63 vCPU-minutes."]}}